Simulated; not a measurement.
{"formula": "HfB2O5", "space_group": "P2_1/c", "property": "the elastic constants, and the bulk, shear and Young's moduli", "method": {"name": "small strains, starting from the crystal as relaxed in PBEsol", "program": "our DFT code", "run_in": "PBEsol", "as_run": ["Our DFT code strained the relaxed crystal, in PBEsol."], "in_general": "The cell is strained slightly along each independent direction, its atoms are relaxed, and the elastic constants are read from the stresses, in the ground state's own method and magnetic order. The moduli are Hill's means for a dense polycrystal at 0 K. They say how a perfect crystal gives at first, and nothing of when it yields or breaks. Our DFT code, VASP or ABINIT gives the forces and stresses, and our own scripts fit the constants to them. Outside our DFT code they also relax the atoms, and they correct VASP's stress for its cutoff."}, "notes": ["Our DFT code strained the relaxed crystal, in PBEsol."], "values": {"bulk_modulus_in_GPa": 232, "shear_modulus_in_GPa": 142, "Young's_modulus_in_GPa": 353}, "structure": {"cell": {"a": 4.377, "b": 6.9, "c": 8.964, "beta": 90.7}, "sites": [["Hf", "4e", 0.001, 0.1123, 0.1707], ["B", "4e", 0.4644, 0.0872, 0.6669], ["B", "4e", 0.4731, 0.7289, 0.5765], ["O", "4e", 0.2119, 0.5907, 0.8204], ["O", "4e", 0.2312, 0.5964, 0.5319], ["O", "4e", 0.3034, 0.1552, 0.8082], ["O", "4e", 0.3291, 0.605, 0.1507], ["O", "4e", 0.3463, 0.222, 0.5548]], "relaxed_in": "PBEsol", "starting_structure": "a calculated one from the Materials Project"}, "notes_on_the_results": {"notes": ["Elastic constants in GPa (atoms relaxed under strains of about 1%, x along a and y in the plane of a and b): C₁₁ = 402, C₁₂ = 144, C₁₃ = 108, C₂₂ = 451, C₂₃ = 153, C₃₃ = 444, C₄₄ = 151, C₅₅ = 135, C₆₆ = 132, C₁₅ = −28.1, C₂₅ = −1.7, C₃₅ = −28.6, C₄₆ = −9.9.", "A polycrystal, by Hill's mean: bulk modulus 232 GPa, shear modulus 142 GPa, Young's modulus 353 GPa, Poisson's ratio 0.25."]}, "run_times": {"this_calculation": ["Our DFT code, PBEsol relaxation in a fixed cell for the elastic constants, 9 runs (32 atoms, 72 k-points): from 12 s (1 step) to 34 s (5 steps) on 16 vCPUs, summing to 3.0 min."]}}